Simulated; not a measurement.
{"title": "Ga(CH₃)₃(g) + NH₂* → NH(Ga(CH₃)₂)* + CH₄(g), at a surface In atom on otherwise H-covered InN(0001)", "sort": "exchange with a surface group", "process": "epitaxy on InN from the vapour, or its doping, pretreatment or contamination", "equation": "Ga(CH₃)₃(g) + NH₂* → NH(Ga(CH₃)₂)* + CH₄(g)", "surface": "H-covered InN(0001): the face that ends in In. Three top atoms in four bear H, except at the reacting site. The site is two neighbouring top atoms (In and In), of which the first bears NH₂ and the second H. The step takes place at the first of those two atoms. In the equation, * marks a group on the surface.", "molecules": ["trimethylgallium"], "series": [{"series": "exchange with a surface group, as the crystal changes (reaction: Ga(CH₃)₃(g) + NH₂* → NH(Ga(CH₃)₂)* + CH₄(g); face: (0001); cover of the other sites: H; other atom's group: H)", "what_changes": "the crystal", "here": "InN, at a surface In atom, with one top atom in four uncovered"}, {"series": "exchange with a surface group, as the reaction changes (crystal: InN; face: (0001); cover of the other sites: H; other atom's group: H; at a surface In atom, with one top atom in four uncovered)", "what_changes": "the reaction", "here": "Ga(CH₃)₃(g) + NH₂* → NH(Ga(CH₃)₂)* + CH₄(g)"}], "method": {"slab": "The slab has 8 atomic layers, and was built at the bulk's r²SCAN+rVV10 lattice constants. Its lowest two layers are held, as is the underside's ending of H on three dangling bonds in four and BF₃ on the fourth. The top's reconstruction and cover were chosen, and weren't tested against others. For this record DFT relaxed all but the 45 held atoms of the slab's 128 (In₄₈B₃N₄₉H₁₉F₉), in a periodic cell of 12.25 by 12.25 Å at 120° (1.30 nm²) that is 30 Å high.", "dft": "Plane-wave PAW DFT in our DFT code, with a cutoff of 570 eV (around which the plane waves fade out), a 2×2 mesh of k-points shifted from Γ by 0.5 and 0.5 of a step, Gaussian smearing of 0.02 eV and a dipole correction. Each gas is one molecule in a box, at the same cutoff. Structures were converged on r²SCAN+rVV10's own forces, to 0.03 eV/Å unless a doubt says otherwise, by our optimiser, in which a learned potential only chooses the next point. Each energy is then a single point with a search for lower electronic states, magnetic ones included. The values in HSE06-D3(BJ), rev-vdW-DF2 and RPBE are such single points on r²SCAN+rVV10's structures, and not those methods' own minima or saddles. RPBE has no dispersion term, so can put a state that dispersion binds, as it does a large adsorbed molecule, far too high.", "search": "Paths were searched with the potential PET-MAD (PET-MAD-S 1.6, learned from r²SCAN without spin), with D3(BJ) added. From 2 choices of reacting atoms it relaxed 107 poses with the bonds half made, tried to climb from 16 of them to saddles, and drove the bonds from 10 other starts, and found 21 paths, repeats included. 3 of the lowest paths were then tried in DFT. The record gives one that runs downhill from the gas if there is one, and otherwise the lowest, preferring those without side reactions. Each saddle has a negative curvature in DFT, and was followed down on both sides. A lower path, or another reaction altogether, may exist. Any barrier between the gas and the path's start wasn't searched for in DFT.", "zero_point_terms": "They are harmonic, from the vibrations of 18 atoms at and around the reacting bonds, with all the others held. Each is for r²SCAN+rVV10's own states, and needn't suit a method whose value is between others.", "warnings": "The optimiser's points go through the program's interface for dynamics, which can warn of a trajectory's energy whenever the search jumps to an unrelated structure. A real change of electronic state at a given structure shows against its single point, and is then listed as a doubt."}, "known_errors": ["This sort of step hasn't been checked against measurements. Where 17 of our saddles' energies from the gas were set against experiments, mostly for small molecules on silicon and metals, r²SCAN+rVV10 was off by 0.38 eV on average (70% of their mean size), and too low in 16. On the same structures the error was 0.30 eV (55%) in rev-vdW-DF2, 0.28 eV (51%) in RPBE.", "In 94 random steps of this kind, a second search with two to four times the tries found a path more than 0.1 eV lower, or one with no barrier, in 6, where barriers averaged 1.0 eV. Six slower ones hadn't ended, and neither search can find a mechanism that wasn't among its routes.", "On our structures, mostly of non-metals, VASP's single points repeated 133 of r²SCAN+rVV10's barriers to 0.008 eV on average (1% of their mean size), and 159 reaction energies to 0.012 eV (1%). A finer k-mesh moved such values by under 0.01 eV on average (under 1%), and by 0.17 eV at most.", "Energies are electronic ones, extrapolated to no smearing, with no zero-point, thermal or entropy terms and no spin–orbit coupling. They hold for this slab and coverage, and the slab's size wasn't varied for this case."], "doubts": ["Some of these results are doubtful; see the notes after them."], "reacting_bonds": {"site_and_mechanism": "the two bonds swap partners", "bonds_to_form": ["Ga129–N126", "C130–H128"], "bonds_to_break": ["Ga129–C130", "N126–H128"]}, "outcome": "One saddle was found on the path.", "values": [{"quantity": "barrier, with further reactions", "definition": "The energy of the saddle less that of the path's start. It isn't that of the equation as written, since other bonds have changed too (in the path's start, In10–C134 formed, and Ga129–C134 parted).", "eV": {"r²SCAN+rVV10": 2.03, "HSE06-D3(BJ)": 2.13, "rev-vdW-DF2": 1.99, "RPBE": 2.02}, "agreement": "The slab's 3 methods with dispersion span 0.14 eV, or 7% of r²SCAN+rVV10's value.", "zero_point_term_to_add_eV": {"r²SCAN+rVV10": -0.18}}, {"quantity": "saddle's energy from the gas", "definition": "The energy of the saddle less that of the reactants apart. It's negative where the saddle lies below the gas's level.", "eV": {"r²SCAN+rVV10": 0.43, "HSE06-D3(BJ)": 0.38, "rev-vdW-DF2": 0.61, "RPBE": 1.44}, "agreement": "The slab's 3 methods with dispersion agree on the sign, and span 0.23 eV, or 53% of r²SCAN+rVV10's value. RPBE, without dispersion, has the same sign as r²SCAN+rVV10.", "zero_point_term_to_add_eV": {"r²SCAN+rVV10": -0.09}}, {"quantity": "reverse barrier", "definition": "The energy of the saddle less that of the path's end.", "eV": {"r²SCAN+rVV10": 1.33, "HSE06-D3(BJ)": 1.37, "rev-vdW-DF2": 1.32, "RPBE": 1.46}, "agreement": "The slab's 3 methods with dispersion span 0.05 eV, or 4% of r²SCAN+rVV10's value.", "zero_point_term_to_add_eV": {"r²SCAN+rVV10": -0.1}}, {"quantity": "reaction energy", "definition": "The energy of the products apart less that of the reactants apart. It's negative where the step releases energy. The surface after was relaxed from this path's end, and may not be in its lowest form.", "eV": {"r²SCAN+rVV10": -0.78, "HSE06-D3(BJ)": -0.84, "rev-vdW-DF2": -0.6, "RPBE": -0.07}, "agreement": "The slab's 3 methods with dispersion agree on the sign, and span 0.24 eV, or 31% of r²SCAN+rVV10's value. RPBE, without dispersion, has the same sign as r²SCAN+rVV10.", "zero_point_term_to_add_eV": {"r²SCAN+rVV10": -0.03}}, {"quantity": "reaction energy to the lowest product found", "definition": "The same equation's energy, to the lowest product of a separate search over sites and conformers, which a learned potential proposed and DFT relaxed. No path to that product was calculated. This case's series take this value. In it N126 is bonded to H128, Ga129, In6 and In1; Ga129 is bonded to H119, C138, C134 and N126.", "eV": {"r²SCAN+rVV10": -1.15, "HSE06-D3(BJ)": -1.2, "rev-vdW-DF2": -1.03, "RPBE": -0.57}, "agreement": "The slab's 3 methods with dispersion agree on the sign, and span 0.17 eV, or 15% of r²SCAN+rVV10's value. RPBE, without dispersion, has the same sign as r²SCAN+rVV10."}, {"quantity": "reaction energy before anything leaves", "definition": "The energy of the path's end less that of the reactants apart.", "eV": {"r²SCAN+rVV10": -0.91, "HSE06-D3(BJ)": -0.99, "rev-vdW-DF2": -0.72, "RPBE": -0.02}, "agreement": "The slab's 3 methods with dispersion agree on the sign, and span 0.27 eV, or 30% of r²SCAN+rVV10's value.", "zero_point_term_to_add_eV": {"r²SCAN+rVV10": 0.01}}, {"quantity": "desorption energy of what leaves", "definition": "The energy of the products apart less that of the path's end. It includes the surface's relaxation afterwards, and no barrier to it was searched for.", "eV": {"r²SCAN+rVV10": 0.13, "HSE06-D3(BJ)": 0.15, "rev-vdW-DF2": 0.11, "RPBE": -0.06}, "agreement": "The slab's 3 methods with dispersion agree on the sign, and span 0.04 eV, or 31% of r²SCAN+rVV10's value. RPBE, without dispersion, has the opposite sign to r²SCAN+rVV10.", "zero_point_term_to_add_eV": {"r²SCAN+rVV10": -0.04}}], "rate_constants": {"about": "log₁₀ of rates in s⁻¹ over one saddle at one site, by harmonic transition-state theory. Each takes its method's energies, and r²SCAN+rVV10's quantum vibrations of the atoms that the zero-point terms cover, with those under 50 cm⁻¹ raised to that. The spread is that of the methods with dispersion. It isn't the whole error, since tunnelling, other paths, anharmonic motion and the other atoms' entropy are left out. None is given where a barrier is too low for the theory, or from a molecule that the method binds by under 3kT. They haven't been checked against measurements, and aren't rates of growth or etching.", "tables": [{"of": "From the gas over the saddle. It's for a free site and an ideal gas at 1 Torr, and holds while adsorbed molecules mostly desorb again. None is given where they would mostly fill the site.", "rates": [{"celsius": 400, "log10_per_second": {"r²SCAN+rVV10": -2.8, "HSE06-D3(BJ)": -2.4, "rev-vdW-DF2": -4.1, "RPBE": -10.3}, "spread_in_decades": 1.7}, {"celsius": 550, "log10_per_second": {"r²SCAN+rVV10": -2.2, "HSE06-D3(BJ)": -1.9, "rev-vdW-DF2": -3.3, "RPBE": -8.4}, "spread_in_decades": 1.4}, {"celsius": 700, "log10_per_second": {"r²SCAN+rVV10": -1.7, "HSE06-D3(BJ)": -1.5, "rev-vdW-DF2": -2.7, "RPBE": -7.0}, "spread_in_decades": 1.2}]}]}, "states": {"about": "All of these are r²SCAN+rVV10's, unless a key names another method. An atom's number is its place in the cell, and a bonded neighbour is any atom within about 1.3 times the sum of the covalent radii, which at a saddle can be a mere contact. Energies count from the surface before the step, with any arriving gas far away. An imaginary wavenumber is from DFT's curvature along a direction that the optimiser's model gave, so its size is a lower limit. Stiff vibrations are the harmonic ones above 1300 cm⁻¹, of the atoms around the reacting bonds alone. A slab's gap and edges are those of the whole thin slab at its k-points, surface states and underside included, so they aren't the material's own. Those points omit Γ, so they can overstate even the slab's gap, and serve only to compare states. Where a molecule has no bound empty level, its LUMO is a state of its box. The dipole is the whole cell's, and is positive where its positive end is on top.", "in_order": [{"state": "the surface before the step", "is": "a minimum", "lengths_Å": {"N126–H128": 1.02}, "stiff_vibrations_per_cm": [1536, 3425, 3518], "bonded_neighbours_Å": {"N126": "H128 1.02, H127 1.02, In6 2.28, In1 2.28", "H128": "N126 1.02"}, "bader_charges_e": {"N126": -1.27, "H128": 0.39}, "gap_eV": {"r²SCAN+rVV10": 1.36, "HSE06-D3(BJ)": 1.98}, "band_edges_from_the_vacuum_eV": {"r²SCAN+rVV10": {"highest_filled": -6.23, "lowest_empty": -4.87}, "HSE06-D3(BJ)": {"highest_filled": -6.67, "lowest_empty": -4.68}}, "dipole_e_Å": 1.06}, {"state": "the arriving gas", "is": "a molecule of GaC₃H₉", "lengths_Å": {"Ga129–C130": 1.96}, "bonded_neighbours_Å": {"Ga129": "C138 1.96, C130 1.96, C134 1.96", "C130": "H133 1.09, H132 1.09, H131 1.09, Ga129 1.96"}, "bader_charges_e": {"Ga129": 1.31, "C130": -0.41}, "homo_lumo_gap_eV": {"r²SCAN+rVV10": 5.44, "HSE06-D3(BJ)": 6.18}}, {"state": "the path's start", "is": "a minimum", "energy_eV": -1.6, "lengths_Å": {"Ga129–N126": 1.99, "C130–H128": 3.11, "Ga129–C130": 1.95, "N126–H128": 1.02}, "bonded_neighbours_Å": {"N126": "H127 1.02, H128 1.02, Ga129 1.99, In6 2.25", "H128": "N126 1.02", "Ga129": "C138 1.94, C130 1.95, N126 1.99", "C130": "H132 1.09, H131 1.09, H133 1.09, Ga129 1.95"}, "bader_charges_e": {"N126": -1.29, "H128": 0.38, "Ga129": 1.4, "C130": -0.42, "sum over the atoms from the gas": 0.21}, "gap_eV": {"r²SCAN+rVV10": 1.39, "HSE06-D3(BJ)": 2.01}, "dipole_e_Å": 1.37, "other_bonds_since_the_reactants": "In10–C134 formed, and In1–N126 and Ga129–C134 parted"}, {"state": "the saddle", "is": "a saddle", "energy_eV": 0.43, "lengths_Å": {"Ga129–N126": 1.97, "C130–H128": 1.41, "Ga129–C130": 2.25, "N126–H128": 1.37}, "angles_deg": {"C130–Ga129–N126": 80, "H128–N126–Ga129": 64, "Ga129–C130–H128": 55, "N126–H128–C130": 160}, "imaginary_wavenumber_per_cm": 1476, "bonded_neighbours_Å": {"N126": "H127 1.02, Ga129 1.97, In6 2.10", "H128": "C130 1.41, Ga129 1.84", "Ga129": "H128 1.84, C138 1.95, C134 2.01, C130 2.25, N126 1.97", "C130": "H133 1.09, H132 1.09, H131 1.10, H128 1.41, Ga129 2.25"}, "bader_charges_e": {"N126": -1.4, "H128": 0.37, "Ga129": 1.45, "C130": -0.44}, "gap_eV": {"r²SCAN+rVV10": 0.84, "HSE06-D3(BJ)": 1.48}, "dipole_e_Å": 1.08, "other_bonds_since_the_reactants": "In10–C134 formed, and In1–N126 parted"}, {"state": "the path's end", "is": "a minimum", "energy_eV": -0.91, "lengths_Å": {"Ga129–N126": 1.84, "C130–H128": 1.09, "Ga129–C130": 3.59, "N126–H128": 2.78}, "bonded_neighbours_Å": {"N126": "H127 1.02, Ga129 1.84, In6 2.06", "H128": "C130 1.09", "Ga129": "N126 1.84, C138 1.95, C134 2.00", "C130": "H132 1.09, H133 1.09, H131 1.09, H128 1.09"}, "bader_charges_e": {"N126": -1.43, "H128": 0.02, "Ga129": 1.42, "C130": -0.01}, "gap_eV": {"r²SCAN+rVV10": 0.9, "HSE06-D3(BJ)": 1.61}, "dipole_e_Å": 0.96, "other_bonds_since_the_reactants": "In10–C134 formed, and In1–N126 parted"}, {"state": "the surface after the step", "is": "a minimum", "lengths_Å": {"Ga129–N126": 1.84}, "bonded_neighbours_Å": {"N126": "H127 1.02, Ga129 1.84, In6 2.06", "Ga129": "N126 1.84, C138 1.95, C134 2.00"}, "bader_charges_e": {"N126": -1.43, "Ga129": 1.42}, "gap_eV": {"r²SCAN+rVV10": 0.87, "HSE06-D3(BJ)": 1.57}, "band_edges_from_the_vacuum_eV": {"r²SCAN+rVV10": {"highest_filled": -5.89, "lowest_empty": -5.02}, "HSE06-D3(BJ)": {"highest_filled": -6.44, "lowest_empty": -4.87}}, "dipole_e_Å": 0.95, "other_bonds_since_the_reactants": "In10–C134 formed, and In1–N126 parted"}, {"state": "the leaving gas", "is": "a molecule of CH₄", "lengths_Å": {"C130–H128": 1.09}, "bonded_neighbours_Å": {"H128": "C130 1.09", "C130": "H131 1.09, H133 1.09, H132 1.09, H128 1.09"}, "bader_charges_e": {"H128": 0.0, "C130": 0.02}, "homo_lumo_gap_eV": {"r²SCAN+rVV10": 9.73, "HSE06-D3(BJ)": 10.18}}]}, "structures": {"about": "Positions in Å of the reacting groups and the atoms that hold them, with the vacuum along +z. The slab is periodic in its plane, so two bonded atoms may be printed a cell apart. The minima and saddles are r²SCAN+rVV10's.", "the path's start": "In6 4.08 3.58 17.21; In10 4.08 7.09 17.33; N126 4.08 3.27 19.44; H127 4.90 2.68 19.56; H128 3.27 2.66 19.56; Ga129 4.05 4.52 21.00; C130 2.28 4.59 21.80; H131 2.05 5.60 22.14; H132 1.50 4.28 21.10; H133 2.25 3.93 22.66; C134 4.06 6.64 19.50; H135 4.02 7.50 20.17; H136 5.00 6.10 19.62; H137 3.14 6.05 19.59; C138 5.80 4.62 21.84; H139 5.91 3.78 22.53; H140 6.61 4.59 21.11; H141 5.89 5.54 22.42", "the saddle": "In6 4.09 3.54 17.33; In10 4.07 7.10 17.05; N126 4.26 3.45 19.42; H127 4.85 2.65 19.66; H128 3.30 3.64 20.37; Ga129 4.58 4.93 20.69; C130 2.64 4.14 21.51; H131 2.48 5.15 21.90; H132 1.68 3.86 21.06; H133 2.85 3.48 22.35; C134 4.14 6.61 19.70; H135 3.88 7.51 20.26; H136 5.07 6.79 19.15; H137 3.26 6.31 19.11; C138 5.89 4.78 22.11; H139 5.96 3.75 22.46; H140 6.88 5.09 21.76; H141 5.62 5.41 22.96", "the path's end": "In6 4.09 3.54 17.34; In10 4.08 7.10 17.01; N126 4.44 3.54 19.37; H127 4.79 2.64 19.68; H128 2.50 4.13 21.27; Ga129 5.21 4.95 20.27; C130 2.13 4.72 22.10; H131 2.32 5.78 21.94; H132 1.05 4.57 22.19; H133 2.61 4.40 23.03; C134 4.36 6.67 19.70; H135 4.04 7.33 20.51; H136 5.10 7.26 19.13; H137 3.44 6.40 19.16; C138 6.22 4.76 21.92; H139 6.72 3.79 21.96; H140 6.97 5.54 22.01; H141 5.54 4.83 22.78"}, "notes_on_the_results": {"doubts": ["As relaxed, the surface differs from the surface as it was built and described: it has gained 1 In–N bond.", "By the path's start, In10–C134 formed, and Ga129–C134 parted too. The equation doesn't show that, and the energies include it."]}, "run_times": ["relaxations with the learned potential PET-MAD and D3(BJ) (128 atoms): 89 s on 8 vCPUs (Intel Xeon).", "search for the step's paths with the learned potential PET-MAD and D3(BJ) (141 atoms): 3,173 s on 16 vCPUs (Intel Xeon).", "r²SCAN+rVV10 relaxation in our DFT code, with the learned potential PET-MAD choosing the steps, 7 runs (128 to 141 atoms): 77 to 799 s each on 16 vCPUs (AMD EPYC, Intel Xeon).", "r²SCAN+rVV10 single point in our DFT code, with a search for lower electronic states, 17 runs (128 to 141 atoms): 181 to 863 s each on 16 vCPUs (AMD EPYC, Intel Xeon, Intel Xeon 6975P-C).", "r²SCAN+rVV10 relaxation of a molecule in our DFT code, with the learned potential PET-MAD choosing the steps, 2 runs (5 to 13 atoms): 14 to 36 s each on 8 vCPUs (AMD EPYC).", "r²SCAN+rVV10 single point of a molecule in our DFT code, with a search for lower electronic states, 2 runs (5 to 13 atoms): 23 to 30 s each on 8 vCPUs (AMD EPYC).", "r²SCAN+rVV10 search for saddles and their ends in our DFT code, with the learned potential PET-MAD choosing the steps, 2 runs (141 atoms): 5,186 to 53,997 s each on 16 vCPUs (AMD EPYC, Intel Xeon).", "search for the lowest product with the learned potential PET-MAD and D3(BJ) (141 atoms): 472 s on 16 vCPUs (AMD EPYC).", "rev-vdW-DF2 single point in our DFT code, with a search for lower electronic states, 2 runs (128 to 136 atoms): 114 to 149 s each on 16 vCPUs (AMD EPYC).", "RPBE single point in our DFT code, with a search for lower electronic states, 2 runs (128 to 136 atoms): 132 to 231 s each on 16 vCPUs (AMD EPYC).", "HSE06-D3(BJ) single point in our DFT code, with a search for lower electronic states (136 atoms): 43 s on one H100.", "ωB97M-V single point in our DFT code, with a search for lower electronic states (136 atoms): 91 s on one H100.", "rev-vdW-DF2 single point of a molecule in our DFT code, with a search for lower electronic states, 2 runs (5 to 13 atoms): 13 to 36 s each on 8 vCPUs (AMD EPYC).", "RPBE single point of a molecule in our DFT code, with a search for lower electronic states, 2 runs (5 to 13 atoms): 9 to 21 s each on 8 vCPUs (AMD EPYC).", "HSE06-D3(BJ) single point of a molecule in our DFT code, with a search for lower electronic states, 2 runs (5 to 13 atoms): 16 to 51 s each on 8 vCPUs (AMD EPYC).", "HSE06-D3(BJ) single point in our DFT code, with a search for lower electronic states (128 atoms): 29 s on one H200.", "rev-vdW-DF2 single points on 4 structures in our DFT code, with a search for lower electronic states (141 atoms): 875 s on 16 vCPUs (AMD EPYC).", "RPBE single points on 4 structures in our DFT code, with a search for lower electronic states (141 atoms): 1,113 s on 16 vCPUs (Intel Xeon 6975P-C).", "HSE06-D3(BJ) single points on 4 structures in our DFT code, with a search for lower electronic states (141 atoms): 134 s on one H100.", "r²SCAN+rVV10 force constants by finite differences in our DFT code, 5 runs (128 to 141 atoms): 587 to 3,939 s each on 16 vCPUs (AMD EPYC, AMD EPYC 9755, Intel Xeon 6975P-C).", "r²SCAN+rVV10 force constants by finite differences in our DFT code, 2 runs (5 to 13 atoms): 63 to 447 s each on 8 vCPUs (AMD EPYC)."]}